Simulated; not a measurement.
{"fragment": "Al(CH3)2Cl", "formula": "AlC2H6Cl", "covered_by": "N(CH3)2*, 5 in the cell, or 4.3 a nm²", "face": "Al₃Sc(111)", "about": "Part of a network of reactions for the thermal atomic layer deposition of Al3Sc on itself. The slab was cut from the crystal at rev-vdW-DF2's lattice (a = 4.094 Å), and is 7.3 Å thick, with its lowest 50% of atoms held and Al and Sc outermost. In rev-vdW-DF2 it had the lowest surface energy of 9 endings of 5 low-index faces that aren't polar, each in its smallest cell, at chemical potentials midway between those of the film's equilibria with its two neighbouring solids. In rev-vdW-DF2's tests of this slab with Cl, CO and an adatom, a finer k-mesh than the energies' moved an energy of adsorption by up to 0.03 eV (2.3%), a wider cell (where the site was the same) by 0.04 eV (2.8%), and more held layers by 0.11 eV (7.6%), where the percentages are of those energies' mean size.", "method": "Plane-wave PAW DFT in our DFT code. rev-vdW-DF2 made the structures and vibrations, from starts that learned potentials proposed, and r²SCAN+rVV10, optB88-vdW and RPBE are single points on those structures. optB88-vdW is close kin to rev-vdW-DF2, so their agreement shows little. RPBE has no dispersion, so it binds large fragments too weakly, to the slab and to each other. A star marks what is adsorbed. Energies are electronic, with no zero-point energy unless they say so. PET-MAD ran with D3 dispersion. The slab is Al48Sc16, with its lowest 32 atoms held, in a cell of 1.16 nm² by 27.5 Å, with a dipole correction. Its k-mesh is 2×2 shifted for structures and 3×3 shifted for energies, which are extrapolated from a Gaussian smearing of 0.2 eV. Each energy had a search for lower electronic states. rev-vdW-DF2's also tested for a magnet, and the other methods have spin only where it found one. In a bond or a structure the slab's atoms are marked (s) and the layer's (l), and z is from the slab's highest atom under the layer alone. Atoms count as bonded within 1.22 times the sum of their covalent radii plus 0.1 Å, and hollows of different stacking aren't told apart. Wavenumbers are with the slab held still, so by the reduced mass the stretch of a bond to one of its atoms is too low, by up to about half where that atom is much the lighter. The layer is held still too, so the stretch of a heavy atom's bond to one of its light atoms can be several times too low. The layer's copies are spectators, and whatever the equation names is added to them. Every structure has that same count, which stay whole on the slab but are arranged anew, and its energy is taken against the layer alone, as its own search arranged it, which needn't be the lowest way. What is added can squeeze the spectators into the rest of a small cell, which can cost more than on a wide face at this coverage. Only a metal atom that is added, bare or in a complex, may bond to spectators, and not if one of its ligands is their like. Any other bond to one counts as another species, and so as another step. Whether such a layer would form, or last at a process's temperature, isn't tested here.", "the_layer_alone_in_rev-vdW-DF2": {"copies_by_their_bonds": {"N to 1 Al and 1 Sc": 4, "N to 1 Sc": 1}}, "known_errors": ["Against 9 binding energies of H, O and small molecules on Ru, Rh and Ir, derived from measurements, the mean absolute error was 0.33 eV (29% of the mean size) in rev-vdW-DF2, 0.49 (43%) in r²SCAN+rVV10, 0.33 (29%) in optB88-vdW and 0.29 (25%) in RPBE. In rev-vdW-DF2, all of them were too strong. RPBE's error is mostly that of NH₃ and two alkanes, which it binds too weakly or not at all. In rev-vdW-DF2, 7 differences between them of over 0.2 eV (0.61 on average) were 25% off, and 100% had the right sign. So rev-vdW-DF2 missed our pass mark (0.2 eV and 25%, with differences under 50% off and 85% right in sign). Trends between faces are barely tested. No measured case had a halogen, a precursor or a large ligand, or was on Mo or a compound.", "In all 26 whole reactions that were checked against tabulated enthalpies (of metal halides, carbonyls and RuO₄), all four methods put the way from the gaseous precursor to the film too far uphill, by a mean 1.6 to 1.9 eV a molecule (47% to 57% of the mean size). Their spread doesn't show this error, and how it's shared among the steps is unknown.", "That check is of clean faces. Among spectators only two values were checked, water's binding among O on Ru and CO's barrier to burning among O on Rh (with 0.44 of a layer, against the measured 0.5), and the mean absolute error was 0.18 eV (20% of the mean size) in rev-vdW-DF2, 0.33 (37%) in r²SCAN+rVV10, 0.18 (21%) in optB88-vdW and 0.27 (30%) in RPBE. These are too few for a pass.", "A lower arrangement may exist. A fragment that is no step's reactant has seldom had such a start.", "Of 161 random states and tops on covered faces, a search twice as long from another seed found one lower by over 0.1 eV for 29 (18%), by 1.12 eV at most, and only a higher one for 25. It found one for 1 of the 2 that had none.", "In 14 random cases with no spin in the narrower cells, VASP's r²SCAN+rVV10 gave the saddles' heights over their two ends within 0.008 eV of this program's on average (1.0% of their mean size), and 0.04 eV at worst."], "search": "The learned potential PET-MAD relaxed 56 starts, and then 48 changes to the lowest. The starts brought the free molecule down onto the layer or into a hole in it, or took its poses from the clean face, so a lower form may lie behind a barrier. Some were set aside, as one of the slab's atoms left its site (2 starts); it broke up (1 start). Another learned potential relaxed the lowest again. DFT relaxed 7 of the proposed structures. The given state is from one that was taken from the path of a step.", "reaction": "Al(CH3)2Cl(g) → Al(CH3)2Cl*", "its_energy_eV": {"covered": {"rev-vdW-DF2": -1.25, "r²SCAN+rVV10": -1.4, "optB88-vdW": -1.41, "RPBE": 0.28, "range": "1.69 eV, 156% of their mean size (0.16 eV without RPBE)", "signs": "differ, but only by RPBE's"}, "clean": {"rev-vdW-DF2": -1.43, "r²SCAN+rVV10": -1.5, "optB88-vdW": -1.48, "RPBE": -0.59}}, "rise_from_the_clean_face_eV": {"rev-vdW-DF2": 0.18, "r²SCAN+rVV10": 0.1, "optB88-vdW": 0.07, "RPBE": 0.87, "range": "0.80 eV, 262% of their mean size (0.11 eV without RPBE)", "signs": "agree"}, "in_rev-vdW-DF2": {"bonded": "Cl to 1 Sc; Al to a spectator's N", "bonded_on_the_clean_face": "Al to 2 Al and 1 Sc; Cl to 1 Sc", "bonds_to_the_slab_Å": {"Cl10–Sc(s)": [2.66]}, "own_bonds_Å": {"Al1–C2": 1.98, "Al1–C6": 1.98, "Al1–Cl10": 2.27}, "bader_charge_e": -0.02, "bader_charges_e": {"Al1": 2.33, "C2": -0.68, "C6": -0.68, "Cl10": -0.84}, "work_function_eV": {"the_layer_alone": 3.33, "with_it": 3.54}, "wavenumbers_cm-1": "73 87 102 138 143 154 161 187 198 246 288 359 561 569 609 663 670 697 1177 1185 1400 1405 1409 1414 2918 2922 2978 2980 2993 3012", "to_the_nearest_spectators_Å": ["Al1–N(l) 1.98", "H7–H(l) 2.11", "H3–H(l) 2.32"], "structure_Å": "Al1 0.00 0.00 3.66; C2 1.11 0.84 5.06; H3 1.98 1.41 4.69; H4 1.49 0.11 5.80; H5 0.48 1.56 5.63; C6 -1.63 -0.89 4.33; H7 -2.23 -1.43 3.58; H8 -2.30 -0.15 4.81; H9 -1.36 -1.62 5.11; Cl10 -0.54 1.74 2.30; Sc(s) -0.33 1.54 -0.35; N(l) 1.05 -1.25 2.55; H(l) -3.32 0.08 2.57; H(l) 3.01 2.00 2.70"}, "doubts": ["Some of these results are doubtful; see the notes after them."], "notes_on_the_results": {"doubts": ["Al(CH3)2Cl*, with the layer, moves an atom of the slab by about 0.78 Å, so it doesn't simply lie on the face as that was cut.", "In rev-vdW-DF2 1 of 7 starts of Al(CH3)2Cl* didn't stay as they were. The lowest of those became Al(CH3)2* + Cl*, 1.28 eV above the given state, which may be short-lived.", "In rev-vdW-DF2 2 of 5 starts of Al(CH3)2Cl* on the clean face didn't stay as they were. The lowest of those became Al(CH3)2* + Cl*, 0.12 eV below the given state, which may be short-lived."]}, "run_times": ["a search for a fragment's layers with the learned potential PET-MAD (172 atoms): 4,775 s on 16 vCPUs (AMD EPYC).", "anneals by molecular dynamics, and relaxations with a learned potential, and not DFT (109 atoms): 135 s on one shared H100.", "relaxations with a learned potential, and not DFT, 2 runs (109 to 119 atoms): 2 s each on one shared H100.", "rev-vdW-DF2 relaxation of a slab in our DFT code, 12 runs (109 to 119 atoms): 58 to 324 s each on 16 vCPUs (AMD EPYC, Intel Xeon).", "rev-vdW-DF2 single point on a slab in our DFT code, with a search for lower electronic states, 7 runs (109 to 119 atoms): 24 to 571 s each on 16 vCPUs (AMD EPYC, Intel Xeon).", "a search for a fragment's poses with the learned potential PET-MAD (74 atoms): 777 s on 16 vCPUs (AMD EPYC).", "a search for a fragment's poses among spectators with the learned potential PET-MAD (119 atoms): 1,289 s on 16 vCPUs (AMD EPYC).", "r²SCAN+rVV10 single point on a slab in our DFT code, with a search for lower electronic states, 4 runs (109 to 119 atoms): 95 to 113 s each on 16 vCPUs (AMD EPYC).", "optB88-vdW single point on a slab in our DFT code, with a search for lower electronic states, 4 runs (109 to 119 atoms): 36 to 126 s each on 16 vCPUs (AMD EPYC, Intel Xeon).", "RPBE single point on a slab in our DFT code, with a search for lower electronic states, 4 runs (109 to 119 atoms): 30 to 119 s each on 16 vCPUs (AMD EPYC, Intel Xeon).", "rev-vdW-DF2 force constants of an adsorbate by finite differences in our DFT code, 2 runs (119 atoms): 318 to 516 s each on 16 vCPUs (AMD EPYC, Intel Xeon).", "rev-vdW-DF2 relaxation with a molecule's height held in our DFT code, with the learned potential PET-MAD choosing the steps, 2 runs (119 atoms): 54 to 188 s each on 16 vCPUs (AMD EPYC, Intel Xeon)."]}